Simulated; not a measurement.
{"material": "amorphous SiO₂/largely crystalline HfO₂ with an oxide layer of 75% Po and 25% Lu", "family": "dipole layers between amorphous silica and largely crystalline hafnia", "design": {"dopant": "Lu", "codopant": "Po", "share": 75}, "added_cations_1e14_per_cm2": {"Lu": 1.81, "Po": 5.44}, "method": "Learned potentials made this structure. NEP89 quenched the two films, and PET-MAD relaxed them, and then, with every mass set to 25 u, melted the middle of the stack at 5000 K, held it at 3200 K for 4.5 ps, cooled it to 1400 K in 9 ps and then to 100 K, and relaxed it. r²SCAN at 500 eV (PAW, Γ point, dipole correction) then relaxed it for up to 12 steps, towards 0.12 eV/Å. Atoms tagged 0 stayed where the potentials put them, and those tagged 2 moved as one body. The undoped stacks' and crystalline oxides' values were calculated beforehand in the DFT code, with the same PAW files. A threshold shift is the vacuum step of a blank, which is the same stack with a layer of HfO₂, less this stack's.", "check_against_measurements": "This method missed its check: for six elements, differences between mean shifts were 0.32 V off, where 0.25 was allowed and predicting no change gives 0.44. That supports a large change's direction, and not its size. The other quantities are unchecked. No measured shift was compared for Lu. No measured shift was compared for Po.", "limits": "There is no silicon channel, gate metal or fixed charge, and the layer was put at the interface by hand. The potentials have no explicit long-range electrostatics. PET-MAD's energies favour large dipoles more than r²SCAN's do, so it probably exaggerates differences between layers. The slab's free faces can set its gap. The melt's height is fixed by an assumed volume for each oxide, which the added thickness mostly repeats.", "note": "This is one small glass. Its step scatters from glass to glass by 0.6 to 1.2 V, depending on the layer, so only the mean of many is a prediction. A state's shares are as the DFT code divides it among the atoms, and another division would give other shares.", "zero_of_the_shifts": "The blank only adds HfO₂ to HfO₂, which should shift nothing, yet its vacuum step lies 0.26 ± 0.05 V from that of the stack with no layer, for an unknown cause. So the zero of these shifts is unsure by about that much, and those from the blank were mostly more negative than the measured ones.", "threshold_shift_of_all_cells_V": {"mean": -0.796, "standard_error": 0.071, "cells": 125, "mean_from_the_stack_with_no_layer": -0.527}, "r2SCAN": {"vacuum_step_hafnia_less_silica_eV": -0.24, "slab_gap_eV": 2.317, "highest_filled_state_shares": {"O": 0.95, "Si": 0.0, "Hf": 0.04, "Lu": 0.0, "Po": 0.0}, "lowest_empty_state_shares": {"O": 0.48, "Si": 0.02, "Hf": 0.06, "Lu": 0.01, "Po": 0.43}, "threshold_shift_V": -0.776, "largest_force_left_eV_per_angstrom": 0.378, "dopants": {"Lu": {"effective_coordination_number": 5.12, "oxygen_bond_angstrom": 2.199, "share_of_its_oxygens_on_Si": 0.45, "share_of_its_oxygens_on_Hf": 0.55}, "Po": {"effective_coordination_number": 3.79, "oxygen_bond_angstrom": 2.09, "share_of_its_oxygens_on_Si": 0.4, "share_of_its_oxygens_on_Hf": 0.6}}, "Si_O_Si_bridges": 38, "oxygens_on_one_Si": 20, "O_O_bonds": 0}, "structure_from_the_learned_potentials": {"cell_angstrom": [10.5, 10.5, 30.0], "elements": "O Si O O O Si Si Si Si O O Si O O O O Si O O O O O O Si O Si O O O O O Si O O O O Si O O Si O O Si O Si Si O O O Si Si Si Si O Si Si O Si O O O Si Si O O O O O O O O O O Hf O O O Hf Hf Hf O O O Hf O O O O Hf Hf Hf Hf O Hf Hf O O O O O Hf Hf O O O Hf Hf Hf O O O O O O O Hf O O O O O O O Hf O O Hf Hf Hf O O Hf O O O O Hf O O O O O O Hf O O Lu O O O Po O O Po Po O O Po O O Lu O O Po Po O O", "tags": "10011101111111000001100011010111011110101011100001010001110100000111000122221112212121111111212211222121222122221112111221121212211122112211221211111111111111111111111", "positions_angstrom": [[8.88, 0.766, 16.604], [4.524, 10.298, 6.086], [1.972, 4.996, 6.632], [3.274, 0.23, 9.81], [8.875, 6.978, 17.368], [4.954, 9.172, 17.783], [3.104, 3.962, 7.202], [10.192, 0.883, 17.599], [6.021, 9.434, 11.419], [0.988, 8.545, 10.327], [3.838, 5.868, 15.726], [0.916, 9.507, 11.602], [3.333, 1.061, 12.296], [7.638, 2.606, 10.365], [4.598, 0.019, 7.724], [3.506, 0.895, 5.422], [0.924, 6.164, 7.097], [7.426, 4.479, 6.479], [9.435, 8.549, 8.796], [0.408, 6.799, 12.908], [7.197, 8.359, 11.685], [1.912, 10.171, 7.027], [0.801, 6.593, 8.666], [9.848, 1.529, 6.43], [0.435, 10.166, 14.902], [5.526, 4.802, 12.019], [3.828, 8.836, 5.862], [6.538, 5.553, 18.609], [4.62, 3.964, 6.535], [3.34, 10.135, 14.601], [6.572, 0.454, 11.404], [10.446, 7.574, 9.583], [3.237, 8.404, 8.38], [2.448, 2.757, 10.44], [4.862, 9.383, 12.584], [2.231, 9.172, 12.467], [2.576, 1.2, 10.849], [7.57, 10.186, 7.679], [4.254, 4.625, 11.054], [2.565, 8.672, 6.906], [5.675, 3.474, 12.98], [9.697, 3.078, 6.836], [4.041, 2.909, 17.817], [5.298, 9.086, 9.986], [3.452, 10.087, 13.018], [2.15, 1.126, 6.305], [9.974, 0.565, 7.743], [9.91, 5.659, 6.713], [6.497, 2.114, 7.066], [2.911, 4.341, 10.244], [7.138, 0.727, 6.495], [7.99, 1.198, 11.11], [8.919, 4.444, 7.185], [8.658, 4.427, 8.803], [4.135, 9.626, 9.008], [7.34, 4.074, 9.747], [3.746, 9.687, 18.806], [0.372, 5.748, 11.706], [6.092, 4.233, 8.681], [1.076, 0.576, 11.104], [2.488, 2.455, 7.201], [8.942, 10.105, 8.561], [6.124, 3.7, 7.138], [1.508, 7.546, 6.423], [8.492, 1.073, 5.65], [6.868, 4.971, 11.051], [8.766, 0.255, 10.027], [9.791, 6.543, 10.674], [3.309, 4.565, 8.667], [6.03, 0.002, 5.55], [0.724, 1.404, 5.573], [1.711, 5.265, 10.866], [3.649, 2.846, 22.76], [5.4, 3.963, 23.041], [0.153, 5.373, 22.559], [5.393, 5.334, 24.51], [2.348, 9.322, 20.919], [10.463, 5.363, 20.28], [6.751, 7.04, 20.047], [7.152, 1.38, 24.15], [7.15, 0.123, 22.568], [8.265, 3.724, 17.692], [1.898, 0.084, 24.522], [3.767, 8.114, 20.19], [7.147, 8.097, 22.751], [0.501, 4.941, 18.308], [0.326, 7.282, 19.832], [7.404, 1.758, 14.816], [7.55, 5.596, 16.808], [3.385, 0.691, 20.376], [10.285, 1.593, 20.9], [9.582, 8.191, 18.69], [3.638, 5.374, 22.559], [2.23, 5.915, 17.259], [8.903, 3.962, 23.044], [8.896, 5.336, 24.511], [9.357, 3.555, 20.875], [7.827, 8.737, 19.522], [8.905, 0.084, 24.52], [5.4, 0.084, 24.524], [5.397, 9.214, 23.051], [6.979, 0.04, 20.402], [3.646, 0.122, 22.567], [6.586, 7.005, 15.653], [0.152, 2.847, 22.762], [3.643, 6.625, 24.144], [1.9, 3.964, 23.047], [3.652, 4.983, 20.283], [0.151, 0.124, 22.563], [0.146, 8.098, 22.754], [5.403, 2.527, 24.57], [1.892, 7.777, 24.574], [8.949, 0.037, 20.955], [6.006, 10.297, 17.443], [4.931, 6.519, 20.784], [3.651, 1.377, 24.15], [3.313, 1.842, 18.731], [5.665, 3.018, 18.134], [5.551, 9.007, 20.946], [1.902, 2.526, 24.578], [5.398, 7.774, 24.572], [0.711, 1.868, 16.808], [7.466, 1.505, 19.109], [7.145, 6.627, 24.14], [10.054, 1.669, 18.968], [7.142, 5.373, 22.555], [10.411, 3.748, 16.701], [8.898, 9.215, 23.047], [0.152, 1.376, 24.151], [2.868, 6.628, 19.171], [3.462, 4.398, 18.234], [9.141, 0.512, 14.508], [7.154, 2.848, 22.757], [8.893, 7.777, 24.571], [10.022, 2.602, 14.593], [1.537, 7.679, 16.501], [1.896, 9.215, 23.048], [3.645, 8.098, 22.76], [8.988, 4.782, 15.52], [4.138, 8.567, 16.508], [1.896, 5.335, 24.521], [8.901, 2.527, 24.577], [1.815, 4.468, 20.906], [0.146, 6.629, 24.144], [5.209, 3.886, 20.847], [8.547, 6.127, 20.219], [4.152, 3.946, 14.683], [6.399, 4.227, 15.498], [5.248, 5.956, 13.114], [10.141, 4.346, 12.181], [7.728, 3.625, 14.073], [9.969, 9.407, 12.346], [5.298, 1.101, 20.673], [4.853, 7.39, 14.8], [0.76, 2.786, 12.958], [2.379, 3.766, 13.505], [8.814, 1.41, 12.499], [1.959, 9.664, 16.204], [5.435, 7.886, 18.628], [1.49, 4.598, 15.991], [6.869, 1.614, 16.979], [4.069, 2.595, 16.241], [8.177, 9.3, 14.275], [8.796, 7.851, 12.995], [7.123, 3.585, 19.568], [1.721, 1.595, 20.94], [0.123, 9.815, 17.868]]}, "structure_after_r2SCAN": {"cell_angstrom": [10.5, 10.5, 30.0], "elements": "O Si O O O Si Si Si Si O O Si O O O O Si O O O O O O Si O Si O O O O O Si O O O O Si O O Si O O Si O Si Si O O O Si Si Si Si O Si Si O Si O O O Si Si O O O O O O O O O O Hf O O O Hf Hf Hf O O O Hf O O O O Hf Hf Hf Hf O Hf Hf O O O O O Hf Hf O O O Hf Hf Hf O O O O O O O Hf O O O O O O O Hf O O Hf Hf Hf O O Hf O O O O Hf O O O O O O Hf O O Lu O O O Po O O Po Po O O Po O O Lu O O Po Po O O", "tags": "10011101111111000001100011010111011110101011100001010001110100000111000122221112212121111111212211222121222122221112111221121212211122112211221211111111111111111111111", "positions_angstrom": [[8.971, 0.932, 16.589], [4.524, 10.298, 6.086], [1.972, 4.996, 6.632], [3.269, 0.258, 9.767], [9.027, 7.192, 17.244], [5.08, 9.413, 17.748], [3.104, 3.962, 7.202], [10.314, 1.057, 17.538], [6.046, 9.467, 11.416], [1.035, 8.598, 10.262], [3.952, 6.062, 15.742], [0.948, 9.562, 11.539], [3.382, 1.139, 12.212], [7.636, 2.63, 10.362], [4.598, 0.019, 7.724], [3.506, 0.895, 5.422], [0.924, 6.164, 7.097], [7.426, 4.479, 6.479], [9.435, 8.549, 8.796], [0.449, 6.868, 12.937], [7.223, 8.405, 11.73], [1.912, 10.171, 7.027], [0.801, 6.593, 8.666], [9.848, 1.529, 6.43], [0.493, 10.315, 14.858], [5.57, 4.896, 11.986], [3.828, 8.836, 5.862], [6.662, 5.815, 18.504], [4.62, 3.964, 6.535], [3.309, 10.324, 14.521], [6.589, 0.485, 11.383], [10.472, 7.6, 9.582], [3.237, 8.404, 8.38], [2.446, 2.824, 10.435], [4.888, 9.447, 12.581], [2.272, 9.251, 12.401], [2.589, 1.256, 10.791], [7.57, 10.186, 7.679], [4.299, 4.679, 11.022], [2.565, 8.672, 6.906], [5.742, 3.583, 12.954], [9.697, 3.078, 6.836], [4.125, 3.103, 17.73], [5.301, 9.104, 9.993], [3.478, 10.181, 12.959], [2.15, 1.126, 6.305], [9.974, 0.565, 7.743], [9.91, 5.659, 6.713], [6.497, 2.114, 7.066], [2.938, 4.402, 10.249], [7.138, 0.727, 6.495], [8.011, 1.227, 11.105], [8.919, 4.444, 7.185], [8.658, 4.427, 8.803], [4.135, 9.626, 9.008], [7.344, 4.093, 9.741], [3.762, 9.876, 18.655], [0.431, 5.823, 11.738], [6.092, 4.233, 8.681], [1.091, 0.64, 11.066], [2.488, 2.455, 7.201], [8.942, 10.105, 8.561], [6.124, 3.7, 7.138], [1.508, 7.546, 6.423], [8.492, 1.073, 5.65], [6.914, 5.036, 11.017], [8.771, 0.273, 10.017], [9.839, 6.601, 10.705], [3.309, 4.565, 8.667], [6.03, 0.002, 5.55], [0.724, 1.404, 5.573], [1.769, 5.349, 10.882], [3.69, 3.084, 22.619], [5.44, 4.201, 22.9], [0.194, 5.611, 22.418], [5.434, 5.572, 24.369], [2.378, 9.555, 20.775], [10.543, 5.602, 20.186], [6.789, 7.283, 19.991], [7.193, 1.618, 24.01], [7.191, 0.361, 22.428], [8.366, 3.948, 17.604], [1.939, 0.321, 24.382], [3.788, 8.326, 20.072], [7.188, 8.335, 22.611], [0.565, 5.118, 18.215], [0.451, 7.489, 19.7], [7.507, 1.964, 14.825], [7.669, 5.82, 16.741], [3.423, 0.905, 20.264], [10.332, 1.816, 20.778], [9.613, 8.384, 18.66], [3.679, 5.612, 22.419], [2.262, 6.075, 17.195], [8.944, 4.199, 22.903], [8.937, 5.574, 24.37], [9.365, 3.805, 20.734], [7.848, 8.933, 19.416], [8.946, 0.322, 24.38], [5.441, 0.322, 24.383], [5.438, 9.452, 22.91], [7.011, 0.274, 20.238], [3.688, 0.36, 22.426], [6.735, 7.194, 15.49], [0.193, 3.084, 22.621], [3.684, 6.863, 24.004], [1.941, 4.202, 22.907], [3.719, 5.198, 20.188], [0.192, 0.362, 22.422], [0.187, 8.336, 22.614], [5.444, 2.764, 24.43], [1.933, 8.015, 24.434], [9.02, 0.228, 20.771], [6.186, 10.564, 17.708], [4.962, 6.743, 20.676], [3.692, 1.615, 24.01], [3.366, 2.026, 18.6], [5.728, 3.256, 18.08], [5.588, 9.223, 20.806], [1.943, 2.764, 24.437], [5.439, 8.012, 24.432], [0.846, 1.978, 16.686], [7.606, 1.838, 19.118], [7.186, 6.865, 23.999], [10.159, 1.973, 18.825], [7.183, 5.61, 22.414], [10.482, 3.88, 16.65], [8.939, 9.452, 22.906], [0.193, 1.613, 24.01], [2.918, 6.813, 19.071], [3.505, 4.581, 18.128], [9.201, 0.667, 14.504], [7.195, 3.085, 22.616], [8.934, 8.014, 24.431], [10.117, 2.727, 14.53], [1.785, 7.913, 16.39], [1.937, 9.452, 22.907], [3.686, 8.335, 22.62], [9.069, 4.926, 15.402], [4.458, 8.966, 16.311], [1.937, 5.572, 24.38], [8.942, 2.765, 24.437], [1.867, 4.688, 20.779], [0.187, 6.866, 24.004], [5.299, 4.122, 20.726], [8.647, 6.424, 20.099], [4.273, 4.162, 14.646], [6.472, 4.444, 15.429], [5.304, 6.066, 13.062], [10.241, 4.395, 12.191], [7.798, 3.79, 14.045], [10.005, 9.43, 12.259], [5.338, 1.318, 20.525], [4.941, 7.559, 14.782], [0.876, 2.877, 12.968], [2.473, 3.864, 13.483], [8.845, 1.446, 12.477], [2.03, 9.904, 16.171], [5.463, 8.062, 18.531], [1.524, 4.765, 15.902], [6.988, 1.883, 17.004], [4.167, 2.765, 16.152], [8.281, 9.419, 14.275], [8.834, 7.959, 13.028], [7.207, 3.867, 19.535], [1.76, 1.833, 20.804], [0.227, 9.994, 17.839]]}, "run_times": ["melt and quench of 2 cells with the learned potential PET-MAD, 64 runs (167 atoms): 2,198 to 5,566 s each on 4 vCPUs (AMD EPYC, Intel Xeon).", "r²SCAN relaxation, 126 runs (167 atoms): 464 to 2,508 s each on 16 vCPUs (AMD EPYC, Intel Xeon).", "HSE06 single point, 4 runs (167 atoms): 649 to 1,400 s each on 16 vCPUs (AMD EPYC, Intel Xeon)."]}